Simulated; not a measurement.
{"formula": "TaRuAs", "space_group": "F-43m", "property": "point defect", "of": {"defect": "Te on As's site"}, "method": {"name": "DD-RSH-CAM supercell at one k-point, with the atoms held where r²SCAN left them after a search in PBEsol, and corrected for its size", "program": "VASP 6.6.1, with our DFT code for the band gap and the permittivities, and pydefect 0.10.1 for the correction", "known_error": "Seventeen donors' levels were 0.19 eV from measured ones on average, but the six deeper than 0.1 eV were 0.4 off and the worst 1.7."}, "notes": ["Charges from +1 to −1 were calculated, in a supercell of 48 atoms whose images lie 10.3 Å apart. There, at one mean-value k-point, away from Γ, VASP relaxed ten defect structures with PBEsol, and then, with r²SCAN, the best at each charge that the defect held. A relaxation stops, often at its first step in the second functional, once it is predicted to gain under 4 meV more in the first or 8 meV in the second, and that gain is counted. One that runs out of steps may have up to 50 meV left. The size correction (after Kumagai and Oba) uses a static permittivity of 29.", "Only the nearest neighbours are listed, so longer bonds may be left out.", "A shallow level's depth isn't the hybrid's own, since the model takes its mass and permittivity from the study in r²SCAN."], "caution": "Some of these results are doubtful; see the notes after them.", "structure": {"cell": {"a": 5.934}, "sites": [["Ta", "4a", 0, 0, 0], ["Ru", "4c", 0.25, 0.25, 0.25], ["As", "4b", 0.5, 0.5, 0.5]], "relaxed_in": "r²SCAN", "starting_structure": "a calculated one from the Alexandria database"}, "values": {"host_band_gap_eV": 1.12, "stable_charges": [1, 0], "transition_levels": [{"charges": "+1/0", "above_valence_band_eV": 1.12, "below_conduction_band_eV": 0.0, "kind": "shallow donor"}]}, "ground_state": {"method": "r²SCAN", "program": "our DFT code", "energy_above_hull_meV_per_atom": 0, "magnetic_order": "none"}, "notes_on_the_results": {"notes": ["VASP then ran DD-RSH-CAM on two of the defect's structures and on the perfect cell, with the atoms held. Those are the states that were stable in r²SCAN or might become so, and the hybrid hasn't tested any other charge. The valence-band top is the perfect cell's highest level, moved by r²SCAN's step from its k-point to the true top, and the gap of 1.1 eV is DD-RSH-CAM's by our DFT code. These values leave out spin–orbit coupling, which narrows the ground state's gap by 0.02 eV. DD-RSH-CAM's share of exact exchange falls from 100% at short range to 6% at long range, which is the inverse of the crystal's electronic permittivity, and is half way between at 0.3 Å. Where a band edge is made of d levels whose shell isn't full, DD-RSH-CAM's gap can be far too wide: by 1 to 3 eV in the monoxides from MnO to NiO (Liu et al., 2020, J. Phys.: Condens. Matter 32, 015502). In our tests it is 0.7 eV too wide in TiO₂, whose shell is empty, and in LiCoO₂, whose cobalt has no moment, it is 6.5 eV where HSE06 gives 4.2.", "As the Fermi level rises through the gap, the defect's charge goes from +1 to 0. (+1/0) is shallow: no deeper state of its electron was found, and a hydrogen-like model with a calculated band mass of 0.32 free-electron masses binds it by under 0.01 eV. No negative state was found to be stable in the gap.", "Counting from the valence-band top, the study from r²SCAN's energies, in HSE06's gap of 1.3 eV, has (+1/0) shallow, under 0.01 eV from the conduction-band bottom by a hydrogen-like model.", "At a charge of +1, it has 4 Ru at 2.60 Å and 6 Ta at 3.02 Å, where As had 4 Ru at 2.57 Å and 6 Ta at 2.97 Å.", "This method can miss carriers that trap themselves on low-spin Co in its oxides, so it may miss one on Ru here, and a shallow level may in truth be deep. At a charge of −1 the extra electrons spread widely from each of the search's usual starting structures that settled in PBEsol, whose conduction band lies too low. So four distorted starting structures were relaxed again at a k-point where that band lies 0.45 eV higher. None gave a settled structure with those electrons localised in the gap. A DX centre isn't ruled out.", "The remaining notes are on the crystal's structure and ground state.", "At its size, the gap in r²SCAN is typically 20 to 40% too narrow, by our tests, and can be under half the real one."]}, "run_times": {"this_property": ["Our DFT code, r²SCAN DFPT permittivity and Born charges with their ground state (3 atoms, 432 k-points, further k-points of its own for the field's response): 14 s on 4 vCPUs (AMD EPYC).", "Our DFT code, RPA@r²SCAN dielectric matrix at one q-point with its ground state (3 atoms, 2×2×2 k-mesh, 469 empty bands, 150 eV screening cutoff): 5 s on 4 vCPUs (Intel Xeon).", "Our DFT code, DD-RSH-CAM single point (3 atoms, 7×7×7 k-mesh): 14 s on 16 vCPUs (AMD EPYC).", "Our DFT code, DD-RSH-CAM's screened stand-in single point with band energies (3 atoms, 7×7×7 k-mesh, bands at 4 k-points): 30 s on 16 vCPUs (AMD EPYC).", "Our DFT code, r²SCAN single point (3 atoms, 6×6×6 k-mesh): 5 s on 4 vCPUs (Intel Xeon).", "Our DFT code, HSE06 single point with band energies (3 atoms, 7×7×7 k-mesh, bands at 4 k-points): 38 s on 16 vCPUs (AMD EPYC).", "Our DFT code, r²SCAN single point with band energies (3 atoms, 7×7×7 k-mesh, bands at 4 k-points): 4 s on 4 vCPUs (AMD EPYC).", "Our DFT code, r²SCAN DFPT Γ-point phonons, permittivity and Born charges with their ground state (3 atoms, 432 k-points, further k-points of its own for the field's response): 23 s on 4 vCPUs (AMD EPYC).", "pydefect, finite-size charge corrections, 10 runs: 2 to 3 s each on 4 vCPUs (AMD EPYC), summing to 26 s.", "Its runs, timed or not, include those on the perfect crystal, and the semilocal search for the defect's structures."]}}